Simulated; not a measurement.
{"formula": "Ti2AlC", "space_group": "P6_3/mmc", "property": "the optical frequencies, with the atoms that move in each", "method": {"name": "lattice dynamics at Γ, starting from the crystal as relaxed in LAK", "program": "VASP 6.6.1", "run_in": "LAK", "as_run": ["VASP calculated the vibrations at Γ from displacements in LAK, for the relaxed crystal."], "in_general": "The harmonic frequencies at the zone centre of the primitive cell are calculated in the ground state's own method and magnetic order, for a metal or an insulator. They leave out the longitudinal shift, anharmonicity and the rest of the zone, so they can't show that a crystal is stable. Against 15 or more crystals' measurements, r²SCAN's and HSE06's highest frequency was typically 2 or 3% off, more if soft. Our DFT code gives the force constants, or VASP the forces on displaced atoms, from which our own scripts take them. The scripts impose the crystal's symmetry and the acoustic sum rule, and find the modes."}, "notes": ["VASP calculated the vibrations at Γ from displacements in LAK, for the relaxed crystal."], "structure": {"cell": {"a": 3.07, "c": 13.776}, "sites": [["Ti", "4f", "1/3", "2/3", 0.5839], ["Al", "2c", "1/3", "2/3", 0.25], ["C", "2a", 0, 0, 0]], "relaxed_in": "LAK", "starting_structure": "a calculated one from the Materials Project"}, "values": {"lowest_optical_vibration_at_Γ_in_cm⁻¹": 102, "highest_vibration_at_Γ_without_the_longitudinal_shift_in_cm⁻¹": 653}, "notes_on_the_results": {"notes": ["Optical vibrations at Γ in cm⁻¹, each with the element that has the largest share of its kinetic energy: 102 (×2, 89% Ti), 153 (90% Ti), 155 (×2, 93% Al), 186 (×2, 80% Al), 262 (77% Al), 272 (×2, 100% Ti), 272 (×2, 93% Ti), 330 (80% Al), 368 (100% Ti), 408 (77% Ti), 595 (90% C), 601 (90% C), 653 (×2, 89% C), 653 (×2, 89% C).", "Each element's frequency in cm⁻¹, if one of its atoms moved in every primitive cell, all in step, with the other atoms held, as a root mean square over sites and directions: Ti 273, Al 220 and C 602. That leaves out the forces between an atom and its own copies, the nearest 3.1 Å away, so an atom that moved alone could be far faster. The root mean square of all the frequencies at Γ, with the three acoustic ones as zero, is 374 cm⁻¹."]}, "run_times": {"this_calculation": ["VASP, LAK forces in one displaced cell for Γ phonons, 8 runs (8 atoms, 1,024 k-points): 3.2 to 20 min each on 16 vCPUs (AMD EPYC), summing to 62 min."]}}